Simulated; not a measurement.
{"material": "amorphous SiO₂/largely crystalline HfO₂ with an oxide layer of 75% V and 25% La", "family": "dipole layers between amorphous silica and largely crystalline hafnia", "design": {"dopant": "La", "codopant": "V", "share": 75}, "added_cations_1e14_per_cm2": {"La": 1.81, "V": 5.44}, "method": "Learned potentials made this structure. NEP89 quenched the two films, and PET-MAD relaxed them, and then, with every mass set to 25 u, melted the middle of the stack at 5000 K, held it at 3200 K for 4.5 ps, cooled it to 1400 K in 9 ps and then to 100 K, and relaxed it. r²SCAN at 500 eV (PAW, Γ point, dipole correction) then relaxed it for up to 12 steps, towards 0.12 eV/Å. Atoms tagged 0 stayed where the potentials put them, and those tagged 2 moved as one body. The undoped stacks' and crystalline oxides' values were calculated beforehand in the DFT code, with the same PAW files. A threshold shift is the vacuum step of a blank, which is the same stack with a layer of HfO₂, less this stack's.", "check_against_measurements": "This method missed its check: for six elements, differences between mean shifts were 0.32 V off, where 0.25 was allowed and predicting no change gives 0.44. That supports a large change's direction, and not its size. The other quantities are unchecked. No measured shift was compared for V.", "limits": "There is no silicon channel, gate metal or fixed charge, and the layer was put at the interface by hand. The potentials have no explicit long-range electrostatics. PET-MAD's energies favour large dipoles more than r²SCAN's do, so it probably exaggerates differences between layers. The slab's free faces can set its gap. The melt's height is fixed by an assumed volume for each oxide, which the added thickness mostly repeats.", "note": "This is one small glass. Its step scatters from glass to glass by 0.6 to 1.2 V, depending on the layer, so only the mean of many is a prediction. A state's shares are as the DFT code divides it among the atoms, and another division would give other shares.", "zero_of_the_shifts": "The blank only adds HfO₂ to HfO₂, which should shift nothing, yet its vacuum step lies 0.26 ± 0.05 V from that of the stack with no layer, for an unknown cause. So the zero of these shifts is unsure by about that much, and those from the blank were mostly more negative than the measured ones.", "threshold_shift_of_all_cells_V": {"mean": -0.343, "standard_error": 0.073, "cells": 127, "mean_from_the_stack_with_no_layer": -0.077}, "r2SCAN": {"vacuum_step_hafnia_less_silica_eV": -2.016, "slab_gap_eV": 2.555, "highest_filled_state_shares": {"O": 0.93, "Si": 0.03, "Hf": 0.0, "La": 0.04, "V": 0.01}, "lowest_empty_state_shares": {"O": 0.26, "Si": 0.0, "Hf": 0.03, "La": 0.0, "V": 0.71}, "threshold_shift_V": 0.326, "largest_force_left_eV_per_angstrom": 0.074, "dopants": {"La": {"effective_coordination_number": 3.51, "oxygen_bond_angstrom": 2.299, "share_of_its_oxygens_on_Si": 0.71, "share_of_its_oxygens_on_Hf": 0.0}, "V": {"effective_coordination_number": 3.87, "oxygen_bond_angstrom": 1.718, "share_of_its_oxygens_on_Si": 0.21, "share_of_its_oxygens_on_Hf": 0.58}}, "Si_O_Si_bridges": 43, "oxygens_on_one_Si": 10, "O_O_bonds": 0}, "structure_from_the_learned_potentials": {"cell_angstrom": [10.5, 10.5, 30.0], "elements": "O O O O O O O O O Si O O Si Si O Si Si Si O O O O O O O Si O O O O O Si O O O O O O O O O O Si Si Si O Si O O O Si O O O Si Si O O Si Si Si O Si O Si Si O O Si O Si Si O Hf O O O O O O O Hf Hf O O O Hf Hf O Hf O O O Hf Hf O Hf O O O Hf O O O O O O Hf O O O O Hf O O Hf O Hf Hf O O O O Hf O Hf O O O O O Hf O Hf Hf O Hf Hf O Hf O Hf O O La O V V O O O V O O O O La O O O V V O O O O O O V O", "tags": "10010001001010111010110111011000110111100011001000000010111011111011000022212112122111212112221111111212121121222111112212211211122222122122212211111111111111111111111111", "positions_angstrom": [[1.831, 1.161, 10.738], [7.977, 2.748, 6.976], [0.426, 9.484, 7.558], [1.98, 8.158, 14.309], [2.584, 2.646, 5.848], [4.185, 0.449, 6.309], [9.515, 9.741, 5.371], [1.827, 5.181, 10.07], [2.039, 4.202, 7.874], [7.746, 1.691, 8.171], [1.193, 9.016, 11.957], [6.371, 1.012, 7.714], [2.701, 0.669, 9.479], [0.568, 9.525, 5.931], [5.288, 3.671, 13.551], [5.335, 5.275, 9.82], [1.005, 5.995, 11.142], [9.56, 9.828, 8.346], [7.562, 1.95, 9.756], [1.297, 8.131, 5.434], [0.484, 7.244, 10.229], [4.329, 0.948, 9.649], [8.597, 4.931, 5.734], [9.273, 7.927, 12.01], [8.108, 3.419, 11.811], [2.138, 1.598, 12.31], [0.085, 3.268, 6.346], [5.55, 6.655, 10.689], [4.97, 4.183, 10.92], [8.351, 9.051, 7.59], [9.152, 0.88, 8.176], [5.559, 10.349, 6.967], [3.814, 8.112, 12.31], [8.367, 6.266, 10.203], [2.138, 6.81, 7.61], [2.964, 9.521, 9.594], [9.803, 9.548, 9.933], [5.867, 1.888, 11.775], [0.796, 2.181, 12.945], [9.245, 4.48, 8.318], [2.243, 1.184, 8.0], [7.773, 6.522, 7.685], [8.848, 6.344, 11.721], [2.268, 8.022, 12.735], [9.147, 3.828, 6.81], [1.614, 5.299, 5.551], [4.845, 3.097, 12.082], [8.038, 7.598, 5.348], [1.598, 0.23, 5.598], [6.657, 4.666, 8.945], [1.607, 3.85, 6.356], [4.051, 5.562, 8.868], [10.165, 6.702, 6.714], [6.602, 9.758, 5.827], [7.452, 2.015, 11.377], [1.216, 6.734, 6.275], [2.856, 0.422, 13.24], [1.89, 6.481, 12.376], [4.602, 9.813, 9.613], [2.69, 1.112, 6.431], [5.322, 7.898, 11.727], [5.514, 9.248, 10.81], [10.451, 8.556, 11.017], [6.379, 7.924, 12.942], [3.893, 0.409, 14.513], [8.066, 5.465, 8.866], [3.291, 2.728, 12.18], [8.207, 0.956, 12.396], [8.619, 6.443, 6.312], [5.19, 9.317, 8.199], [2.451, 5.576, 8.622], [8.099, 9.102, 5.978], [5.48, 3.981, 22.834], [4.011, 7.482, 24.222], [2.715, 2.235, 24.597], [4.12, 4.31, 19.205], [5.157, 9.231, 24.647], [6.519, 6.084, 20.933], [7.01, 3.648, 18.866], [8.01, 3.983, 22.644], [2.298, 0.397, 19.114], [6.597, 5.731, 23.125], [1.346, 2.235, 23.122], [1.364, 2.148, 21.062], [9.31, 5.615, 20.606], [1.783, 3.066, 18.707], [1.348, 9.233, 23.119], [7.976, 4.133, 17.072], [10.409, 2.231, 24.648], [3.594, 0.263, 20.679], [9.448, 4.029, 18.621], [2.716, 9.236, 24.594], [2.714, 5.738, 24.596], [4.011, 0.482, 24.224], [8.39, 3.738, 20.403], [6.191, 3.22, 16.21], [2.561, 3.767, 20.458], [8.452, 7.419, 18.857], [8.727, 10.271, 15.979], [3.975, 2.326, 20.8], [5.612, 7.624, 20.104], [2.761, 7.483, 22.637], [1.688, 1.731, 16.375], [5.156, 5.731, 24.647], [0.362, 7.544, 19.849], [7.965, 5.734, 24.601], [6.795, 2.336, 20.994], [5.32, 2.575, 19.284], [0.23, 3.984, 22.835], [3.806, 6.939, 19.289], [0.232, 7.484, 22.834], [10.409, 9.233, 24.647], [9.262, 7.483, 24.227], [9.23, 1.884, 20.454], [10.347, 0.658, 18.152], [3.446, 5.635, 17.687], [8.962, 5.972, 17.05], [10.178, 5.934, 18.659], [4.01, 3.981, 24.225], [8.011, 0.483, 22.642], [6.945, 9.01, 20.951], [7.967, 2.235, 24.602], [8.012, 7.482, 22.643], [0.35, 0.582, 20.121], [1.826, 5.64, 21.006], [6.598, 2.234, 23.127], [1.581, 9.485, 21.041], [4.114, 8.831, 20.827], [1.567, 5.691, 18.072], [2.76, 0.484, 22.638], [5.483, 0.484, 22.835], [9.263, 0.482, 24.226], [0.232, 0.483, 22.831], [1.346, 5.735, 23.121], [2.299, 7.565, 20.491], [5.157, 2.232, 24.652], [6.599, 9.233, 23.124], [7.567, 0.466, 20.384], [5.485, 7.482, 22.834], [9.261, 3.982, 24.228], [7.966, 9.236, 24.6], [8.954, 7.726, 20.732], [2.758, 3.984, 22.64], [10.408, 5.734, 24.649], [7.42, 9.78, 13.863], [1.305, 8.524, 16.979], [7.337, 7.15, 17.338], [2.532, 8.474, 15.957], [7.699, 0.776, 18.354], [3.996, 1.961, 15.036], [6.227, 8.141, 18.204], [7.067, 6.211, 14.388], [7.947, 4.857, 15.056], [4.132, 1.954, 17.779], [8.899, 2.461, 16.297], [10.174, 5.344, 11.853], [9.392, 3.12, 13.521], [3.63, 7.267, 16.508], [7.791, 5.852, 12.78], [3.298, 10.059, 15.775], [2.401, 1.741, 17.798], [8.954, 0.905, 17.161], [5.379, 10.43, 14.203], [6.436, 5.751, 17.386], [9.342, 9.749, 20.514], [7.422, 7.604, 15.578], [5.457, 0.522, 19.816], [3.739, 4.427, 16.081], [4.841, 3.425, 15.241], [5.541, 5.875, 14.62]]}, "structure_after_r2SCAN": {"cell_angstrom": [10.5, 10.5, 30.0], "elements": "O O O O O O O O O Si O O Si Si O Si Si Si O O O O O O O Si O O O O O Si O O O O O O O O O O Si Si Si O Si O O O Si O O O Si Si O O Si Si Si O Si O Si Si O O Si O Si Si O Hf O O O O O O O Hf Hf O O O Hf Hf O Hf O O O Hf Hf O Hf O O O Hf O O O O O O Hf O O O O Hf O O Hf O Hf Hf O O O O Hf O Hf O O O O O Hf O Hf Hf O Hf Hf O Hf O Hf O O La O V V O O O V O O O O La O O O V V O O O O O O V O", "tags": "10010001001010111010110111011000110111100011001000000010111011111011000022212112122111212112221111111212121121222111112212211211122222122122212211111111111111111111111111", "positions_angstrom": [[1.801, 1.226, 10.703], [7.977, 2.748, 6.976], [0.426, 9.484, 7.558], [1.931, 8.33, 14.282], [2.584, 2.646, 5.848], [4.185, 0.449, 6.309], [9.515, 9.741, 5.371], [1.822, 5.223, 10.083], [2.039, 4.202, 7.874], [7.746, 1.691, 8.171], [1.17, 9.086, 11.932], [6.371, 1.012, 7.714], [2.694, 0.699, 9.479], [0.568, 9.525, 5.931], [5.235, 3.856, 13.49], [5.345, 5.313, 9.795], [0.992, 6.046, 11.145], [9.56, 9.828, 8.346], [7.539, 1.982, 9.739], [1.297, 8.131, 5.434], [0.483, 7.292, 10.229], [4.322, 0.982, 9.639], [8.597, 4.931, 5.734], [9.248, 7.976, 11.997], [8.086, 3.542, 11.723], [2.093, 1.717, 12.253], [0.085, 3.268, 6.346], [5.528, 6.71, 10.651], [4.976, 4.228, 10.886], [8.351, 9.051, 7.59], [9.152, 0.88, 8.176], [5.559, 10.349, 6.967], [3.785, 8.166, 12.279], [8.39, 6.317, 10.161], [2.138, 6.81, 7.61], [2.961, 9.554, 9.605], [9.775, 9.578, 9.933], [5.885, 1.973, 11.798], [0.773, 2.365, 12.865], [9.245, 4.48, 8.318], [2.243, 1.184, 8.0], [7.773, 6.522, 7.685], [8.804, 6.402, 11.695], [2.241, 8.103, 12.719], [9.147, 3.828, 6.81], [1.614, 5.299, 5.551], [4.84, 3.171, 12.053], [8.038, 7.598, 5.348], [1.598, 0.23, 5.598], [6.657, 4.666, 8.945], [1.607, 3.85, 6.356], [4.051, 5.562, 8.868], [10.165, 6.702, 6.714], [6.602, 9.758, 5.827], [7.459, 2.118, 11.344], [1.216, 6.734, 6.275], [2.759, 0.536, 13.202], [1.852, 6.555, 12.396], [4.594, 9.852, 9.596], [2.69, 1.112, 6.431], [5.284, 7.948, 11.679], [5.512, 9.309, 10.799], [10.431, 8.596, 11.011], [6.353, 7.988, 12.889], [3.834, 0.599, 14.433], [8.066, 5.465, 8.866], [3.291, 2.795, 12.124], [8.242, 1.091, 12.354], [8.619, 6.443, 6.312], [5.19, 9.317, 8.199], [2.451, 5.576, 8.622], [8.099, 9.102, 5.978], [5.197, 4.371, 22.623], [3.728, 7.871, 24.01], [2.432, 2.624, 24.385], [3.904, 4.665, 19.029], [4.874, 9.621, 24.436], [6.253, 6.477, 20.739], [6.8, 4.048, 18.728], [7.727, 4.372, 22.433], [2.085, 0.791, 18.932], [6.314, 6.121, 22.914], [1.063, 2.624, 22.91], [1.107, 2.544, 20.847], [9.076, 5.993, 20.453], [1.588, 3.449, 18.46], [1.064, 9.623, 22.908], [7.789, 4.482, 16.933], [10.125, 2.621, 24.437], [3.368, 0.651, 20.489], [9.266, 4.382, 18.482], [2.433, 9.626, 24.383], [2.431, 6.127, 24.384], [3.727, 0.871, 24.013], [8.175, 4.11, 20.234], [6.02, 3.51, 16.161], [2.323, 4.131, 20.252], [8.189, 7.794, 18.702], [8.541, 10.59, 15.819], [3.743, 2.71, 20.619], [5.366, 8.002, 19.869], [2.477, 7.873, 22.426], [1.511, 2.012, 16.165], [4.872, 6.12, 24.436], [0.113, 7.924, 19.662], [7.682, 6.124, 24.39], [6.549, 2.708, 20.802], [5.108, 2.959, 19.105], [-0.053, 4.374, 22.624], [3.586, 7.249, 19.117], [-0.052, 7.873, 22.623], [10.126, 9.623, 24.436], [8.978, 7.872, 24.016], [8.989, 2.239, 20.273], [10.14, 0.996, 17.972], [3.238, 5.92, 17.5], [8.748, 6.34, 16.925], [9.976, 6.295, 18.508], [3.726, 4.37, 24.014], [7.728, 0.873, 22.431], [6.669, 9.399, 20.756], [7.684, 2.624, 24.391], [7.729, 7.872, 22.432], [0.103, 0.94, 19.936], [1.572, 6.013, 20.784], [6.315, 2.623, 22.916], [1.319, 9.864, 20.838], [3.849, 9.21, 20.589], [1.359, 6.058, 17.876], [2.477, 0.873, 22.427], [5.199, 0.873, 22.624], [8.98, 0.871, 24.014], [-0.051, 0.873, 22.62], [1.063, 6.124, 22.91], [2.058, 7.937, 20.257], [4.874, 2.622, 24.44], [6.315, 9.622, 22.913], [7.32, 0.832, 20.184], [5.201, 7.872, 22.623], [8.977, 4.372, 24.017], [7.683, 9.625, 24.389], [8.704, 8.094, 20.545], [2.475, 4.373, 22.429], [10.125, 6.123, 24.438], [7.356, 9.957, 13.742], [1.301, 8.817, 16.982], [7.106, 7.482, 17.17], [2.484, 8.749, 15.905], [7.47, 1.167, 18.156], [3.923, 2.165, 14.914], [5.991, 8.519, 17.982], [6.874, 6.468, 14.226], [7.788, 5.154, 14.967], [3.93, 2.332, 17.584], [8.741, 2.797, 16.16], [10.146, 5.42, 11.858], [9.378, 3.341, 13.456], [3.608, 7.554, 16.396], [7.697, 5.912, 12.689], [3.249, 10.321, 15.747], [2.21, 2.093, 17.597], [8.747, 1.245, 16.99], [5.293, 10.582, 14.092], [6.215, 6.081, 17.245], [9.084, 10.121, 20.318], [7.231, 7.877, 15.419], [5.218, 0.905, 19.615], [3.529, 4.689, 15.899], [4.691, 3.668, 15.152], [5.356, 6.098, 14.477]]}, "run_times": ["melt and quench of 2 cells with the learned potential PET-MAD, 64 runs (170 atoms): 3,049 to 9,246 s each on 4 vCPUs (AMD EPYC).", "r²SCAN relaxation, 128 runs (170 atoms): 120 to 1,245 s each on 16 vCPUs (AMD EPYC, Intel Xeon).", "HSE06 single point, 4 runs (170 atoms): 857 to 1,393 s each on 16 vCPUs (AMD EPYC, Intel Xeon)."]}